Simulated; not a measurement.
{"formula": "ZnNi4O5", "space_group": "Immm", "property": "band gap and magnetic moments under pressure", "method": {"name": "r²SCAN+U (U = 2.4 eV on Ni), from cells of slightly less and more volume with the shape and atoms relaxed, at 0 K", "program": "dft", "known_error": "In our tests of r²SCAN on nine mostly stiff crystals without moments, the gap's dE/d ln V was on average 1.0 eV from the measured one and its dE/dP 7 meV per GPa, though a soft crystal's error per GPa can be many times that, and those tests say nothing of a magnet's slopes."}, "notes": ["The remaining notes are on the crystal's structure and ground state.", "In our tests on oxides of divalent Mn or Ni, the gap in r²SCAN with a U was mostly too narrow, by up to 1.8 eV.", "r²SCAN+U can choose the wrong magnetic order, or give one to a crystal that really has none."], "values": {"gap_slope_with_pressure_meV_per_GPa": 26.7, "gap_slope_with_log_volume_eV": -5.57, "least_direct_gap_slope_with_log_volume_eV": -5.53, "log_moment_slope_with_log_volume": 0.11, "hydrostatic_bulk_modulus_GPa": 209}, "structure": {"cell": {"a": 2.974, "b": 4.195, "c": 14.848}, "sites": [["Zn", "2a", 0, 0, 0], ["Ni", "4i", 0, 0, 0.2008], ["Ni", "4i", 0, 0, 0.3994], ["O", "2d", 0.5, 0, 0.5], ["O", "4j", 0.5, 0, 0.102], ["O", "4j", 0.5, 0, 0.3003]], "relaxed_in": "r²SCAN+U (U = 2.4 eV on Ni)", "starting_structure": "a calculated one from the Materials Project"}, "ground_state": {"method": "r²SCAN+U", "program": "dft", "energy_above_hull_meV_per_atom": 24, "band_gap_eV": 2.81, "magnetic_order": "antiferromagnetic"}, "notes_on_the_results": {"notes": ["With 2% less and more volume (steps of 0.02 in ln V), and the shape and atoms relaxed, in the same magnetic order, the pressure changes by +4.36 and −3.99 GPa, which is a bulk modulus of 209 GPa. Each 1% of volume changes a by 0.33%, b by 0.33% and c by 0.34%.", "The r²SCAN+U gap changes by +112 meV when squeezed and by −110 meV when stretched, so dE/d ln V is −5.57 eV and dE/dP is 26.7 meV per GPa.", "The least direct gap changes by +112 meV when squeezed and by −109 meV when stretched, so its dE/d ln V is −5.53 eV and its dE/dP is 26.5 meV per GPa.", "The integral of the spin density's size, which is 0.74 μB per atom, changes by −0.22% when squeezed and by +0.21% when stretched, so d ln m/d ln V is 0.11."]}, "run_times": {"this_property": ["r²SCAN+U relaxation in a fixed cell, 7 runs (20 atoms, 225 k-points, spin-polarised): from 29 s to 46 s (both of those: 3 steps) on 16 vCPUs (AMD EPYC), summing to 4.6 min.", "r²SCAN+U single point with band energies, 3 runs (20 atoms, 225 k-points, bands at 63 k-points, spin-polarised): 22 to 25 s each on 16 vCPUs (AMD EPYC), summing to 70 s.", "Together these used 93 vCPU-minutes."]}}